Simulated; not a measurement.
{"formula": "YOsB2", "space_group": "Pnma", "property": "plasma frequency and Fermi velocity", "method": {"name": "r²SCAN", "program": "The DFT code and BoltzTraP2 26.3.1", "known_error": "In our tests on 28 metals, its plasma frequencies missed the measured ones by 13% in the median and were mostly too high, most of all in the magnets Fe and FeSn, at 1.7 and 2.6 times the measured."}, "notes": ["BoltzTraP2 interpolated the bands from 1216 irreducible k-points. The sums over the Fermi surface are at 300 K, without spin–orbit coupling. The plasma frequency is Drude's, unscreened. All electrons are taken to have one mean free path λ, which isn't calculated. Correlations that make electrons heavier are left out."], "structure": {"cell": {"a": 5.89, "b": 5.306, "c": 6.371}, "sites": [["Y", "4c", 0.0099, 0.25, 0.1649], ["Os", "4c", 0.1765, 0.25, 0.6806], ["B", "8d", 0.1365, 0.5826, 0.4599]], "relaxed_in": "r²SCAN", "starting_structure": "a calculated one from the Materials Project"}, "values": {"plasma_frequency_eV": 1.86, "rms_fermi_velocity_1e5_m_per_s": 2.16, "resistivity_times_mean_free_path_1e-16_ohm_m2": 33.2, "lowest_plasma_frequency_eV": 1.64, "highest_plasma_frequency_eV": 2.05, "resistivity_times_mean_free_path_along_best_axis_1e-16_ohm_m2": 29.0, "resistivity_times_mean_free_path_along_worst_axis_1e-16_ohm_m2": 38.9}, "ground_state": {"method": "r²SCAN", "program": "dft", "energy_above_hull_meV_per_atom": 0, "magnetic_order": "none"}, "notes_on_the_results": {"notes": ["The plasma frequency is 2.05 eV along a, 1.88 along b and 1.64 along c, with a root mean square of 1.86. On their own k-mesh, these sums have 0.35 states per eV and atom at the Fermi level.", "The resistivity times λ is 29.0 × 10⁻¹⁶ Ω m² along a, 33.2 along b and 38.9 along c, with a harmonic mean of 33.2."]}, "run_times": {"this_property": ["r²SCAN single point with band energies, 7 runs (16 atoms, 240 k-points): from 10 s (bands at 180 k-points) to 34 s (bands at 1,216 k-points) on 16 vCPUs (AMD EPYC), summing to 2.0 min.", "BoltzTraP2, band interpolation and Boltzmann transport, 4 runs (16 atoms, 4 bands): from 2 s (75 irreducible k-points) to 9 s (1,216 irreducible k-points) on 4 vCPUs (AMD EPYC), summing to 17 s.", "Together these used 33 vCPU-minutes."]}}